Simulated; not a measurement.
{"formula": "La2NTeF", "space_group": "I-4m2", "property": "large polarons", "method": {"name": "r²SCAN, by Fröhlich's model and Feynman's solution of it, from the band masses, the Born charges and the vibrations at Γ", "program": "dft", "known_error": "In our tests on six simple semiconductors and halides, the electrons' coupling lay within 20% of the value that follows from measurements in five (listed by Devreese, arXiv:cond-mat/0004497) and was half of it in CuCl (whose measured phonon we took from memory), and holes, edges of d or f bands and compounds of Pb, Bi or Po weren't tested."}, "notes": ["Spin–orbit coupling is left out. Where an edge is made of the levels of Te, other than s levels, it can change that carrier's mass severalfold, and the other values change with the mass.", "Masses are in electron masses, at the polar phonons' energy from each band edge, and α is the Fröhlich coupling. The model leaves out short-range forces, which can trap a carrier whatever its α.", "Here k is in the reciprocal vectors of the cell that is given.", "The remaining notes are on the crystal's structure and ground state.", "The gap in r²SCAN is typically 20 to 30% too narrow, by our tests.", "With spin–orbit coupling a gap in r²SCAN is usually too narrow, so it needn't be nearer the real one than the gap without."], "values": {"electron_frohlich_coupling": 2.25, "electron_polaron_binding_meV": 77, "electron_polaron_mass_m_e": 1.3, "hole_frohlich_coupling": null, "hole_polaron_binding_meV": null, "hole_polaron_mass_m_e": null, "mean_longitudinal_polar_phonon_meV": 33}, "structure": {"cell": {"a": 4.139, "c": 13.339}, "sites": [["La", "4e", 0, 0, 0.3449], ["N", "2c", 0, 0.5, 0.25], ["Te", "2a", 0, 0, 0], ["F", "2d", 0, 0.5, 0.75]], "relaxed_in": "r²SCAN", "starting_structure": "a calculated one from the Alexandria database"}, "ground_state": {"method": "r²SCAN", "program": "dft", "energy_above_hull_meV_per_atom": 79, "magnetic_order": "none"}, "notes_on_the_results": {"notes": ["ε∞ is 6.96 and ε₀ is 33.4, and 1/ε∞ − 1/ε₀, as a mean over directions, is 0.112. The longitudinal polar modes that screen most lie between 14 and 63 meV. One mean stands for them only roughly.", "Electrons, at the zone-boundary point k = (0, 0, 1): the conductivity mass is 0.69, and α uses ⟨√m⟩² = 0.91. Summed over the polar modes, α is 2.25, and with a mean phonon of 33 meV the length √(ħ/2mω) is 11.2 Å. The polaron is bound by 77.2 meV, and its mass is 1.3. With the band's anisotropy, the coupling adds to the polaron's mass, to first order, as α = 2.98 would in a round band. By direction and band, the masses run from about 0.42 to 6.6 or more, so one mass stands for them only roughly.", "Holes, at the zone-boundary point k = (0.5, 0.5, 0): the conductivity mass is 1.7, and α uses ⟨√m⟩² = 2.4. Summed over the polar modes, α is 3.66, and with a mean phonon of 33 meV the length √(ħ/2mω) is 6.9 Å. The polaron is bound by 129 meV, and its mass is 5.9. With the band's anisotropy, the coupling adds to the polaron's mass, to first order, as α = 5.22 would in a round band. By direction and band, the masses run from about 0.73 to 29 or more, so one mass stands for them only roughly. The conductivity mass and the polaron's mass are unsure, since they depend on how the band is interpolated and averaged between the calculated directions. The band is no ellipsoid, and by a rough estimate its warping could change the polaron's mass by a tenth to a fifth. None of these numbers for the holes counts as a value, since in r²SCAN another valley at a point near k = (0.21, 0, 0), or a flat stretch of the band, lies within 0.05 eV of their edge, and the model leaves that out.", "Each band within 0.12 eV of an edge is calculated out to 0.4 Å⁻¹ from it, and interpolated smoothly between the calculated directions. The conductivity mass is from the carriers' mean squared speed in those bands, by Boltzmann's weights. Their kT is set to two fifths of the phonons' energy, so that a parabolic band's current would be carried at that energy.", "For the coupling and the range of masses, a band is taken as a parabola in each direction, which understates α and the polaron's mass where it flattens further out. Where it doesn't reach the phonons' energy, the parabola is fitted where it comes nearest to that, and is rough. In the coupling, a split-off band counts by its Boltzmann factor at 300 K, or is left out if it's over 0.04 eV away and flat in some direction. A polaron's mass is the conductivity mass times the factor that Feynman's whole solution gives for the ellipsoid that best fits its band.", "The remaining notes are on the crystal's structure and ground state.", "The crystal lies 79 meV per atom above another structure of this formula, one from our own calculations in space group Cmme."]}, "run_times": {"this_property": ["r²SCAN DFPT Γ-point phonons, permittivity and Born charges with their ground state (5 atoms, 147 k-points, further k-points of its own for the field's response): 2.8 min on 4 vCPUs (Intel Xeon).", "r²SCAN single point with band energies, 5 runs (5 atoms, 72 k-points): from 4 s (bands at 7 k-points) to 15 s (bands at 49 k-points) on 4 vCPUs, summing to 46 s.", "Together these used 14 vCPU-minutes."]}}